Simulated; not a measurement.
{"step": "CH3NCHCCH2* → CH2CCHNCH2* + H*", "face": "θ-CuAl₂(101)", "about": "Part of a network of reactions for the thermal atomic layer deposition of CuAl2 on itself. The slab was cut from the crystal at rev-vdW-DF2's lattice (a = 6.044, c = 4.870 Å), and is 6.3 Å thick, with its lowest 42% of atoms held and Al and Cu outermost. In rev-vdW-DF2 its surface energy is 20% above that of the lowest face that was tried, (001), at chemical potentials midway between those of the film's equilibria with its two neighbouring solids. In rev-vdW-DF2's tests of this slab with Cl, CO and an adatom, a finer k-mesh than the energies' moved an energy of adsorption by up to 0.03 eV (2.5%), a wider cell (where the site was the same) by 0.01 eV (1.1%), and more held layers by 0.11 eV (10.4%), where the percentages are of those energies' mean size. By rev-vdW-DF2's static energies this ending would take up more Al even at the film's Al-poor limit, so a lone fragment here binds to a face that would probably be partly covered. The film is taken to be this form of the crystal, though it may grow in another, or be amorphous.", "method": "Plane-wave PAW DFT in our DFT code. rev-vdW-DF2 made the structures and vibrations, from starts that learned potentials proposed, and r²SCAN+rVV10, optB88-vdW and RPBE are single points on those structures. optB88-vdW is close kin to rev-vdW-DF2, so their agreement shows little, and RPBE has no dispersion, so it binds large fragments too weakly. A star marks what is adsorbed. Each fragment is alone in its cell on a clean face, where a film that grows is crowded and rough. Energies are electronic, with no zero-point energy unless they say so. The slab is Al48Cu24, with its lowest 30 atoms held, in a cell of 1.41 nm² by 22.5 Å, with a dipole correction. Its k-mesh is 2×2 shifted for structures and 3×3 shifted for energies, which are extrapolated from a Gaussian smearing of 0.2 eV. Each energy had a search for lower electronic states. rev-vdW-DF2's also tested for a magnet, and the other methods have spin only where it found one. Wavenumbers are with the slab held still, so by the reduced mass the stretch of a bond to one of its atoms is too low, by up to about half where that atom is much the lighter. Reactants and products are each at their lowest found, and apart, from runs that aren't among those timed here. Atoms count as bonded within 1.22 times the sum of their covalent radii plus 0.1 Å, and hollows of different stacking aren't told apart.", "search": "The learned potential PET-MAD began 18 scans and 40 guesses with the bonds half made, and refined the lowest, which it also tried at 24 other places. Another learned potential climbed from 32 copies of the lowest tops. DFT tried 2 of the lowest paths, and a lower one may exist. Moves between sites and conformers are taken to be faster than the step. One calculator jumped between all these structures, which is the likely cause of any warning on its trajectory's energy.", "known_errors": ["Against 15 barriers of small molecules on Ru, Rh, Ir and NiAl, derived from measurements (three are those of functionals that match molecular beams, one of them RPBE), the mean absolute error was 0.41 eV (46% of the mean size) in rev-vdW-DF2, 0.50 (55%) in r²SCAN+rVV10, 0.35 (39%) in optB88-vdW and 0.16 (18%) in RPBE. On average rev-vdW-DF2 put the 7 from the gas 0.56 eV (77%) too low, the 5 splittings on the surface 0.29 eV (31%) too low and the 3 recombinations 0.28 eV (22%) too high. In rev-vdW-DF2, 29 differences between them of over 0.2 eV (0.87 on average) were 58% off, and 86% had the right sign. So rev-vdW-DF2 missed our pass mark (0.2 eV and 25%, with differences under 50% off and 85% right in sign). RPBE met it. Trends between faces are barely tested. No measured case had a halogen, a precursor or a large ligand, or was on Mo or a silicide.", "A random 162 steps were searched again on PET-MAD alone, about three times as hard and from another seed. In rev-vdW-DF2 its top was over 0.1 eV lower (about 14% of a typical barrier) in 24, and that much higher in 11. Only 10 of the lower ones were converged saddles that lead to the products, and those were at most 0.5 eV lower.", "As a test of the program alone, VASP made r²SCAN+rVV10 single points on the same structures for 1099 steps of smaller fragments without spin. Its barriers differed from our DFT code's by a mean 0.004 eV (0.6% of their mean size), and by at most 0.03."], "outcome": "The top is a saddle that was converged on DFT's forces, with a negative curvature along its mode. DFT relaxations from its two sides gave the structures before and after it. Those could stop at 0.05 eV/Å, so either may be a shelf and no true minimum.", "top_above_the_reactants_eV": {"rev-vdW-DF2": 1.31, "r²SCAN+rVV10": 1.4, "optB88-vdW": 1.38, "RPBE": 1.44, "range": "0.13 eV, 9% of their mean size (0.09 eV without RPBE)"}, "reaction_energy_eV": {"rev-vdW-DF2": 0.71, "r²SCAN+rVV10": 0.74, "optB88-vdW": 0.69, "RPBE": 0.86, "range": "0.17 eV, 23% of their mean size (0.05 eV without RPBE)", "signs": "agree"}, "rates": {"about": "By transition-state theory, at kT/h over the highest in free energy of the top and the two sides, with no tunnelling, diffusion or count of equivalent paths. Where two fragments meet, a constant is per site, and is to be multiplied by both coverages. The adsorbate's atoms vibrate harmonically on a rigid slab, with imaginary modes and those under 50 cm⁻¹ raised to that, which understates the entropy of what is loosely bound.", "°C": [200, 300, 400], "forward": {"rev-vdW-DF2_zero_point_change_to_the_top_eV": -0.18, "rev-vdW-DF2_prefactor_over_the_top_at_300_°C_per_s": "1.7e+12", "log10_rate_constant_per_s": {"rev-vdW-DF2": [0.2, 2.3, 3.9], "r²SCAN+rVV10": [-0.7, 1.6, 3.2], "optB88-vdW": [-0.6, 1.7, 3.3], "RPBE": [-1.2, 1.2, 2.9], "range": [1.4, 1.1, 1.0], "range_without_RPBE": [0.9, 0.7, 0.7]}}, "backward": {"rev-vdW-DF2_zero_point_change_to_the_top_eV": -0.03, "rev-vdW-DF2_prefactor_over_the_top_at_300_°C_per_s": "1.6e+13", "log10_rate_constant_per_s": {"rev-vdW-DF2": [7.1, 8.2, 9.0], "r²SCAN+rVV10": [6.4, 7.7, 8.5], "optB88-vdW": [6.2, 7.5, 8.4], "RPBE": [7.3, 8.4, 9.2], "range": [1.1, 0.9, 0.8], "range_without_RPBE": [0.9, 0.7, 0.6]}}}, "in_rev-vdW-DF2": {"apart": {"CH3NCHCCH2*": "C to 1 Al; C to 1 Al and 1 Cu; N to 1 Al", "CH2CCHNCH2*": "C to 1 Al (×2); C to 1 Al and 1 Cu; N to 1 Al", "H*": "H to 1 Al and 1 Cu"}, "along_the_path": {"before": {"eV_against_the_top_on_the_structures_mesh": -1.34, "parting_C8–H9_Å": 1.1, "bonded": "C to 1 Al; C to 1 Al and 1 Cu; N to 1 Al"}, "top": {"eV_against_the_top_on_the_structures_mesh": 0.0, "parting_C8–H9_Å": 1.82, "bonded": "C to 1 Al; C to 1 Al and 1 Cu; N to 1 Al; H to 1 Al and 1 Cu"}, "after": {"eV_against_the_top_on_the_structures_mesh": -0.22, "parting_C8–H9_Å": 3.19, "bonded": "C to 1 Al; C to 1 Cu; N to 1 Al; H to 1 Al and 1 Cu"}}, "at_the_top": {"bonds_to_the_slab_Å": {"C1–Al(s)": [2.02], "C4–Cu(s)": [1.97], "C4–Al(s)": [2.37], "N7–Al(s)": [1.99], "H9–Cu(s)": [1.72], "H9–Al(s)": [1.96]}, "own_bonds_Å": {"C1–C4": 1.49, "C4–C5": 1.37, "C5–N7": 1.4, "N7–C8": 1.33}, "bader_charge_e": -1.94, "bader_charges_e": {"C1": -0.61, "C4": -0.45, "C5": 0.28, "N7": -1.42, "C8": 0.5}, "work_function_eV": {"clean": 4.6, "with_it": 4.09}, "d_band_centre_of_the_bonded_atoms_when_clean_eV": -3.3, "largest_move_of_a_slab_atom_Å": 0.71, "wavenumbers_cm-1": "682i 113 140 179 225 276 302 349 411 465 540 559 587 644 744 821 915 985 1010 1029 1068 1114 1208 1257 1341 1366 1462 1489 2889 2936 2974 3011 3121", "structure_Å": "C1 0.00 0.00 1.66; H2 -0.89 -0.44 2.14; H3 0.43 0.74 2.37; C4 0.94 -1.08 1.23; C5 2.10 -1.36 1.89; H6 2.43 -0.79 2.78; N7 2.93 -2.41 1.50; C8 4.16 -2.49 2.02; H9 5.21 -1.40 0.99; H10 4.74 -3.39 1.83; H11 4.42 -1.88 2.89; Al(s) -0.77 0.79 -0.03; Al(s) 2.22 -0.34 -0.62; Cu(s) 0.29 -2.05 -0.35; Al(s) 2.24 -3.53 0.01; Cu(s) 6.27 -1.91 -0.26; Al(s) 4.93 0.22 -0.07"}}, "run_times": ["a search for a fragment's poses with the learned potential PET-MAD (83 atoms): 816 s on 16 vCPUs (AMD EPYC).", "a search for a step's saddles with the learned potential PET-MAD (83 atoms): 1,173 s on 16 vCPUs (AMD EPYC).", "rev-vdW-DF2 search for a saddle and its ends in our DFT code, with the learned potential PET-MAD choosing the steps (83 atoms): 785 s on 16 vCPUs (AMD EPYC).", "rev-vdW-DF2 relaxation of a slab in our DFT code (72 atoms): 53 s on 16 vCPUs (Intel Xeon).", "rev-vdW-DF2 single point on a slab in our DFT code, with a search for lower electronic states, 3 runs (72 to 83 atoms): 18 to 704 s each on 16 vCPUs (AMD EPYC, Intel Xeon).", "r²SCAN+rVV10 single point on a slab in our DFT code, with a search for lower electronic states, 2 runs (72 to 83 atoms): 152 to 403 s each on 16 vCPUs (Intel Xeon).", "optB88-vdW single point on a slab in our DFT code, with a search for lower electronic states, 2 runs (72 to 83 atoms): 28 to 140 s each on 16 vCPUs (AMD EPYC, Intel Xeon).", "RPBE single point on a slab in our DFT code, with a search for lower electronic states, 2 runs (72 to 83 atoms): 21 to 34 s each on 16 vCPUs (AMD EPYC).", "searches for saddles and their ends with a learned potential, and not DFT (83 atoms): 21 s on one shared H100.", "rev-vdW-DF2 force constants of an adsorbate by finite differences in our DFT code, 2 runs (83 atoms): 453 to 476 s each on 16 vCPUs (AMD EPYC, Intel Xeon)."]}